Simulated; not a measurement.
{"formula": "HfTi2Ni4Sb4", "space_group": "I-42m", "property": "dielectric response", "method": {"name": "r²SCAN perturbation theory, at 0 K", "program": "dft"}, "notes": ["In our tests on crystals that have gaps under 1.5 eV and no Pb or Bi, the electronic permittivity was up to 40% off.", "The indices and the reflectance, at normal incidence, hold well below the gap and above the vibrations, and the polarisability is by Clausius and Mossotti's relation. A single permittivity is a mean over directions, and the single index and the reflectance follow from the mean electronic permittivity. The principal indices are listed lowest first, and the birefringence is their spread.", "Tensors have x along a and y in the plane of a and b, and a Born tensor is that of the atom at its site's listed position, with a row for each direction of the field. An element's sites are numbered in the structure's order.", "The listed frequencies are harmonic, at Γ and transverse, with each degenerate set given once. Stability away from Γ wasn't calculated.", "The static permittivity is for a cell that keeps its shape, so it leaves out any part from a piezoelectric strain.", "The values leave out spin–orbit coupling."], "caution": "Some of these results are doubtful; see the notes after them.", "structure": {"cell": {"a": 5.94, "c": 11.722}, "sites": [["Hf", "2a", 0, 0, 0], ["Ti", "4d", 0, 0.5, 0.25], ["Ni", "8i", 0.2403, 0.2403, 0.1323], ["Sb", "4c", 0, 0.5, 0], ["Sb", "4e", 0, 0, 0.263]], "relaxed_in": "r²SCAN", "starting_structure": "a calculated one from the Open Quantum Materials Database"}, "values": {"static_permittivity": 24.1, "electronic_permittivity": 19.3, "ionic_permittivity": 4.84, "refractive_index": 4.39, "principal_refractive_indices": [4.367, 4.399, 4.399], "birefringence": 0.033, "reflectance_below_the_gap": 0.395, "electronic_polarisability_Å3_per_formula_unit": 42.4, "static_permittivity_tensor": [[24.5, 0, 0], [0, 24.5, 0], [0, 0, 23.3]], "electronic_permittivity_tensor": [[19.4, 0, 0], [0, 19.4, 0], [0, 0, 19.1]], "born_charges_e": [{"site": "Hf", "mean": 2.82, "tensor": [[3.03, 0, 0], [0, 3.03, 0], [0, 0, 2.41]]}, {"site": "Ti", "mean": 2.57, "tensor": [[2.54, 0.48, 0], [-0.48, 2.54, 0], [0, 0, 2.63]]}, {"site": "Ni", "mean": -3.3, "tensor": [[-3.33, 0.39, -0.04], [0.39, -3.33, -0.04], [-0.48, -0.48, -3.25]]}, {"site": "Sb1", "mean": 1.08, "tensor": [[1.39, 0, 0], [0, 0.78, 0], [0, 0, 1.07]]}, {"site": "Sb2", "mean": 1.55, "tensor": [[1.53, -0.08, 0], [-0.08, 1.53, 0], [0, 0, 1.59]]}], "infrared_active_frequencies_cm-1": [103, 115, 115, 134, 167, 170, 192, 215, 223, 247, 250, 259, 268, 272], "permittivity_that_each_adds": [0.06, 0.03, 0.01, 0.0, 0.03, 0.9, 0.02, 0.1, 0.32, 0.33, 0.85, 1.36, 0.73, 0.09], "other_optical_frequencies_cm-1": [126, 145, 185, 219, 230, 246, 259], "highest_polar_longitudinal_frequency_cm-1": 288}, "ground_state": {"method": "r²SCAN", "program": "dft", "energy_above_hull_meV_per_atom": 6, "magnetic_order": "none"}, "notes_on_the_results": {"notes": ["The k-mesh may be coarse for the vibrations. It wasn't refined further, since a small error in their forces would change the static permittivity by under 4%.", "The least direct gap is only 1.13 eV in r²SCAN, whose gaps are usually too narrow, so the electronic permittivity and the figures that grow with it may be too large. In our tests r²SCAN's ε∞ was 7% above measurement in GaAs, but 29% in Cu₂O, whose band edge has d states.", "Of the 4.84 that the ions add to the mean permittivity, 1.36 comes from the vibration at 259 cm⁻¹ (kinetic energy 66% Ni, 20% Ti and 10% Sb), 0.90 from that at 170 cm⁻¹ (52% Ni, 21% Sb and 19% Hf) and 0.85 from that at 250 cm⁻¹ (64% Ti, 18% Sb and 17% Ni). The polar vibrations' mean frequency, weighted by what each adds and taken over inverse squares, is 226 cm⁻¹. That leaves out those under 115 cm⁻¹, which together add only 0.09.", "The lowest optical vibration's kinetic energy is 77% Sb and 18% Hf, and the highest one's 47% Ti, 28% Sb and 24% Ni.", "The remaining notes are on the crystal's structure and ground state.", "Without spin–orbit coupling, a narrow gap in r²SCAN of a compound of Sb, Te, Hg or Tl can be too wide as well as too narrow."], "on_the_method": {"known_error": "In our tests against measurements, in r²SCAN, electronic permittivities over 5, in transition metals' compounds, were typically 16% too high (12 crystals), and static ones from 20 to 40 were 16% off (20, mostly measured at room temperature)."}}, "run_times": {"this_property": ["r²SCAN DFPT Γ-point phonons, permittivity and Born charges with their ground state (11 atoms, 147 k-points, further k-points of its own for the field's response): 73 s on 16 vCPUs (Intel Xeon)."]}}